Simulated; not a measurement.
{"series": "Ions by the loss of H from AlHIₙ, in the gas", "what_changes": "the number of I ligands, n", "about": "These values are gathered from the members' own records, and the series may have further members that aren't given here. A pair of members is compared in the methods that have both. The methods disagree on it if two put it in opposite orders, each by more than any stated margin, and it's otherwise too close to tell if one is within that margin. Signs are counted likewise. A percentage is null where the mean size is within the margin. Agreement between methods doesn't show that they're right.", "quantities": [{"quantity": "the threshold at 0 K of dissociative attachment, with the electron on what is lost, in eV", "methods_and_checks": ["A threshold is the least energy that an electron has to bring for the parts at rest, with no barrier or resonance calculated, and a negative one means that the step gives out energy. Single points in PySCF, in a triple-zeta basis with diffuse functions (quadruple zeta for CCSD(T)), on ωB97X-D3(BJ) structures, with a shared spin–orbit shift and, unless the value is vertical, zero-point energy. A member may never have been made. Each ion has the lowest form that any start reached. Other isomers weren't searched for, and may lie lower. Thresholds of attachment aren't checked against measurements."], "members": [{"member": "e⁻ + AlH → Al + H⁻", "ωB97M-V": 2.35, "PBE0-D3(BJ)": 2.3, "r²SCAN-D4": 2.22, "B2GP-PLYP-D3(BJ)": 2.45, "CCSD(T)": 2.34}, {"member": "e⁻ + AlHI → AlI + H⁻", "ωB97M-V": 0.65, "PBE0-D3(BJ)": 1.02, "r²SCAN-D4": 1.12, "B2GP-PLYP-D3(BJ)": 1.01, "CCSD(T)": 0.83}, {"member": "e⁻ + AlHI2 → AlI2 + H⁻", "ωB97M-V": 2.67, "PBE0-D3(BJ)": 2.59, "r²SCAN-D4": 2.53, "B2GP-PLYP-D3(BJ)": 2.76, "CCSD(T)": 2.69}], "agreement": {"margin": 0.05, "all methods": {"on_each_member's_sign": {"agree": 3, "disagree": 0}, "on_each_pair's_order": {"agree": 3, "disagree": 0}}, "PBE0-D3(BJ) against ωB97M-V": {"on_each_member's_sign": {"agree": 3, "disagree": 0}, "on_each_pair's_order": {"agree": 3, "disagree": 0}, "mean_difference": 0.08, "mean_absolute_difference_as_percent_of_the_mean_size": 8.8, "mean_absolute_difference_in_changes_between_members_as_percent_of_their_mean_size": 22.3}, "r²SCAN-D4 against ωB97M-V": {"on_each_member's_sign": {"agree": 3, "disagree": 0}, "on_each_pair's_order": {"agree": 3, "disagree": 0}, "mean_difference": 0.0667, "mean_absolute_difference_as_percent_of_the_mean_size": 13.1, "mean_absolute_difference_in_changes_between_members_as_percent_of_their_mean_size": 30.2}, "B2GP-PLYP-D3(BJ) against ωB97M-V": {"on_each_member's_sign": {"agree": 3, "disagree": 0}, "on_each_pair's_order": {"agree": 3, "disagree": 0}, "mean_difference": 0.183, "mean_absolute_difference_as_percent_of_the_mean_size": 9.7, "mean_absolute_difference_in_changes_between_members_as_percent_of_their_mean_size": 13.4}, "CCSD(T) against ωB97M-V": {"on_each_member's_sign": {"agree": 3, "disagree": 0}, "on_each_pair's_order": {"agree": 3, "disagree": 0}, "mean_difference": 0.0633, "mean_absolute_difference_as_percent_of_the_mean_size": 3.7, "mean_absolute_difference_in_changes_between_members_as_percent_of_their_mean_size": 9.4}}}, {"quantity": "the threshold at 0 K of dissociative ionisation, in eV", "methods_and_checks": ["A threshold is the least energy that an electron has to bring for the parts at rest, with no barrier or resonance calculated, and a negative one means that the step gives out energy. Single points in PySCF, in a triple-zeta basis with diffuse functions (quadruple zeta for CCSD(T)), on ωB97X-D3(BJ) structures, with a shared spin–orbit shift and, unless the value is vertical, zero-point energy. A member may never have been made. Each ion has the lowest form that any start reached. Other isomers weren't searched for, and may lie lower. The check that follows covers only the members that are marked as within it. On 16 measured thresholds of dissociative ionisation (of halomethanes, three hydrides and three carbonyls), ωB97M-V is off by a mean of 0.25 eV (2.1%), which passes the limit of 3% that was set beforehand, as do its trends."], "members": [{"member": "e⁻ + AlH → Al⁺ + H + 2 e⁻", "ωB97M-V": 8.77, "PBE0-D3(BJ)": 8.97, "r²SCAN-D4": 9.06, "B2GP-PLYP-D3(BJ)": 8.84, "CCSD(T)": 9.02}, {"member": "e⁻ + AlHI → AlI⁺ + H + 2 e⁻", "ωB97M-V": 10.19, "PBE0-D3(BJ)": 10.23, "r²SCAN-D4": 10.3, "B2GP-PLYP-D3(BJ)": 10.14, "CCSD(T)": 10.28}, {"member": "e⁻ + AlHI2 → AlI2⁺ + H + 2 e⁻", "ωB97M-V": 10.58, "PBE0-D3(BJ)": 10.45, "r²SCAN-D4": 10.51, "B2GP-PLYP-D3(BJ)": 10.39, "CCSD(T)": 10.56}], "agreement": {"margin": 0.05, "all methods": {"on_each_member's_sign": {"agree": 3, "disagree": 0}, "on_each_pair's_order": {"agree": 3, "disagree": 0}}, "PBE0-D3(BJ) against ωB97M-V": {"on_each_member's_sign": {"agree": 3, "disagree": 0}, "on_each_pair's_order": {"agree": 3, "disagree": 0}, "mean_difference": 0.0367, "mean_absolute_difference_as_percent_of_the_mean_size": 1.3, "mean_absolute_difference_in_changes_between_members_as_percent_of_their_mean_size": 18.2}, "r²SCAN-D4 against ωB97M-V": {"on_each_member's_sign": {"agree": 3, "disagree": 0}, "on_each_pair's_order": {"agree": 3, "disagree": 0}, "mean_difference": 0.11, "mean_absolute_difference_as_percent_of_the_mean_size": 1.6, "mean_absolute_difference_in_changes_between_members_as_percent_of_their_mean_size": 19.9}, "B2GP-PLYP-D3(BJ) against ωB97M-V": {"on_each_member's_sign": {"agree": 3, "disagree": 0}, "on_each_pair's_order": {"agree": 3, "disagree": 0}, "mean_difference": -0.0567, "mean_absolute_difference_as_percent_of_the_mean_size": 1.0, "mean_absolute_difference_in_changes_between_members_as_percent_of_their_mean_size": 14.4}, "CCSD(T) against ωB97M-V": {"on_each_member's_sign": {"agree": 3, "disagree": 0}, "on_each_pair's_order": {"agree": 3, "disagree": 0}, "mean_difference": 0.107, "mean_absolute_difference_as_percent_of_the_mean_size": 1.2, "mean_absolute_difference_in_changes_between_members_as_percent_of_their_mean_size": 14.9}}}, {"quantity": "the threshold at 0 K of dissociative attachment, with the electron on what remains, in eV", "methods_and_checks": ["A threshold is the least energy that an electron has to bring for the parts at rest, with no barrier or resonance calculated, and a negative one means that the step gives out energy. Single points in PySCF, in a triple-zeta basis with diffuse functions (quadruple zeta for CCSD(T)), on ωB97X-D3(BJ) structures, with a shared spin–orbit shift and, unless the value is vertical, zero-point energy. A member may never have been made. Each ion has the lowest form that any start reached. Other isomers weren't searched for, and may lie lower. Thresholds of attachment aren't checked against measurements."], "members": [{"member": "e⁻ + AlH → Al⁻ + H", "ωB97M-V": 2.8, "PBE0-D3(BJ)": 2.38, "r²SCAN-D4": 2.32, "B2GP-PLYP-D3(BJ)": 2.66, "CCSD(T)": 2.62}, {"member": "e⁻ + AlHI → AlI⁻ + H", "ωB97M-V": 1.07, "PBE0-D3(BJ)": 1.01, "r²SCAN-D4": 1.16, "B2GP-PLYP-D3(BJ)": 1.1, "CCSD(T)": 1.06}, {"member": "e⁻ + AlHI2 → AlI2⁻ + H", "ωB97M-V": 0.67, "PBE0-D3(BJ)": 0.64, "r²SCAN-D4": 0.8, "B2GP-PLYP-D3(BJ)": 0.73, "CCSD(T)": 0.76}], "agreement": {"margin": 0.05, "all methods": {"on_each_member's_sign": {"agree": 3, "disagree": 0}, "on_each_pair's_order": {"agree": 3, "disagree": 0}}, "PBE0-D3(BJ) against ωB97M-V": {"on_each_member's_sign": {"agree": 3, "disagree": 0}, "on_each_pair's_order": {"agree": 3, "disagree": 0}, "mean_difference": -0.17, "mean_absolute_difference_as_percent_of_the_mean_size": 11.2, "mean_absolute_difference_in_changes_between_members_as_percent_of_their_mean_size": 18.3}, "r²SCAN-D4 against ωB97M-V": {"on_each_member's_sign": {"agree": 3, "disagree": 0}, "on_each_pair's_order": {"agree": 3, "disagree": 0}, "mean_difference": -0.0867, "mean_absolute_difference_as_percent_of_the_mean_size": 15.4, "mean_absolute_difference_in_changes_between_members_as_percent_of_their_mean_size": 28.6}, "B2GP-PLYP-D3(BJ) against ωB97M-V": {"on_each_member's_sign": {"agree": 3, "disagree": 0}, "on_each_pair's_order": {"agree": 3, "disagree": 0}, "mean_difference": -0.0167, "mean_absolute_difference_as_percent_of_the_mean_size": 5.1, "mean_absolute_difference_in_changes_between_members_as_percent_of_their_mean_size": 9.4}, "CCSD(T) against ωB97M-V": {"on_each_member's_sign": {"agree": 3, "disagree": 0}, "on_each_pair's_order": {"agree": 3, "disagree": 0}, "mean_difference": -0.0333, "mean_absolute_difference_as_percent_of_the_mean_size": 6.2, "mean_absolute_difference_in_changes_between_members_as_percent_of_their_mean_size": 12.7}}}]}